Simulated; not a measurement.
{"formula": "BaNiSi2", "space_group": "Pmmn", "property": "orbital make-up of the electronic states", "method": {"name": "r²SCAN, with Löwdin's projections of the states", "program": "our DFT code", "known_error": "In our tests on 61 crystals, our DFT code and VASP agreed within 0.05 eV on a centre and 1 point on a share nine times in ten, but another choice of orbitals often changes a share by 10 to 60% of itself, and typically moves a centre by 0.1 eV, or by 0.3 for an early metal's d and 0.7 for a metal's p."}, "notes": ["Our DFT code projects the states on free atoms' orbitals, made orthogonal by Löwdin's method, and our own script averages over energy, so counts and shares are approximate.", "A shell's centre is the mean energy of the middle 80% of its filled states, over all its element's atoms, and its marks are the means around their 10% and 90% points. Its count includes its share of the bonds, so a formally empty shell has one too.", "Energies are from the Fermi level, and states are counted down to −12 eV, or −17 for Ba 5p and Si 3p. A shell may have gaps between its marks, so its centre is a mean and needn't be a level. Weight in a distant band can pull a mark far out, and the centre too.", "Densities of states are of both spins, and are converged to about 5%, except beside narrow peaks and in dips. Those at the Fermi level are averaged over about 0.1 eV, so beside a steep edge they take in its tail.", "The rest of the states lies in shells that aren't named, such as most elements' outer s, or in no orbital, as between the atoms. Most metals' empty p shells aren't projected on, so their neighbours' counts and shares take in part of that weight.", "The empty d shell of Ba is projected on for the shares, and not for the counts.", "The d shell of Ba is wide enough to take in part of the neighbours' states, so its weight at the Fermi level can be too high.", "These states are calculated without spin–orbit coupling, which would split Ba 5p."], "structure": {"origin_choice": 2, "cell": {"a": 3.932, "b": 6.473, "c": 6.508}, "sites": [["Ba", "2a", 0.25, 0.25, 0.113], ["Ni", "2b", 0.25, 0.75, 0.4275], ["Si", "4e", 0.25, 0.0555, 0.6197]], "relaxed_in": "r²SCAN", "starting_structure": "a calculated one from the Alexandria database"}, "values": {"filled_shells": {"Ba 5p": {"electrons_per_atom": 5.9, "centre_eV": -13.64, "lower_mark_eV": -14.1, "upper_mark_eV": -12.6}, "Ni 3d": {"electrons_per_atom": 8.9, "centre_eV": -2.45, "lower_mark_eV": -4.1, "upper_mark_eV": -1.2}, "Si 3p": {"electrons_per_atom": 3.2, "centre_eV": -3.52, "lower_mark_eV": -8.6, "upper_mark_eV": -0.7}}, "states_at_the_fermi_level_per_eV_per_atom": 0.4, "mean_states_per_eV_per_atom_in_ranges_from_the_fermi_level": {"−1.5 to 0 eV": 0.58, "−0.3 to 0 eV": 0.45, "0 to 0.3 eV": 0.32, "0 to 1.5 eV": 0.29}, "shares_at_the_fermi_level_percent": {"Si 3p": 38, "Ba 5d": 27, "Ni 3d": 23, "the rest": 12}, "states_at_the_fermi_level_per_eV_per_atom_of_its_element": {"Ba 5d": 0.43, "Ni 3d": 0.37, "Si 3p": 0.3}}, "ground_state": {"method": "r²SCAN", "program": "our DFT code", "energy_above_hull_meV_per_atom": 0, "magnetic_order": "none"}, "notes_on_the_results": {"notes": ["Within 1.5 eV of the Fermi level the density of states, per eV and atom and averaged over about 0.1 eV, is highest (0.81) at −1.20 eV. Within 1.5 eV of the Fermi level it is lowest (0.23) at +0.45 eV."]}, "run_times": {"this_property": ["Our DFT code, r²SCAN single point with density of states, 2 runs (8 atoms, 324 k-points, 1,700-point k-mesh for the density of states): 19 to 27 s each on 16 vCPUs (AMD EPYC).", "Of these, the runs added for the analysis of the shells (methods run: r²SCAN) used 7.2 vCPU-minutes.", "Of these, the runs added for the analysis of the Fermi level (methods run: r²SCAN) used 5.1 vCPU-minutes.", "A calculation may also rest on runs that weren't added for it."]}}